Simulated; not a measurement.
{"formula": "Cs5AtBr4", "space_group": "Immm", "property": "effective masses", "method": {"name": "r²SCAN+rVV10 without spin–orbit coupling or phonons, as the bare bands' conductivity masses, averaged over each edge's carriers at 300 K", "program": "The DFT code and BoltzTraP2 26.3.1", "known_error": "Without spin–orbit coupling, masses in compounds of Tl, Pb, Bi, Po or At can be far off, and in our tests on two lead chalcogenides were about four times the measured ones or more."}, "notes": ["A carrier's mass is the harmonic mean over directions.", "The distance to the next band is the least at one k-point, among the states within 0.1 eV of the edge.", "Spin–orbit coupling on its heavy atoms can change the masses markedly.", "Values are capped at 50 mₑ. A heavier mass is only rough, and the interpolation's noise can make it far too light.", "Coordinates of k are in the reciprocal axes of the conventional cell.", "The remaining notes are on the crystal's structure and ground state.", "Nearly all the compounds of At from which the hull is built are copies of like elements' compounds, so a missing competing phase is likelier than usual.", "Spin–orbit coupling, left out unless a result names it, is strong in At. In our r²SCAN tests it raised four astatides' formation energies by 0.2 eV per At atom, lowered KAtF₄'s by as much, and narrowed the astatides' gaps by up to 0.9 eV.", "The gap in r²SCAN+rVV10 is typically 20 to 30% too narrow, by our tests.", "With spin–orbit coupling a gap in r²SCAN+rVV10 is usually too narrow, so it needn't be nearer the real one than the gap without."], "caution": "Some of these results are doubtful; see the notes after them.", "structure": {"cell": {"a": 5.182, "b": 7.381, "c": 25.962}, "sites": [["Cs", "2a", 0, 0, 0], ["Cs", "4i", 0, 0, 0.1972], ["Cs", "4i", 0, 0, 0.3896], ["At", "2d", 0.5, 0, 0.5], ["Br", "4j", 0.5, 0, 0.1002], ["Br", "4j", 0.5, 0, 0.2942]], "relaxed_in": "r²SCAN+rVV10", "starting_structure": "a guess, made by putting other elements into another crystal's structure, with its cell estimated from like compounds, by learned potentials and a fit to DFT's volumes"}, "values": {"electron_mass_mₑ": 0.37, "electron_density_of_states_mass_mₑ": 0.36, "effective_density_of_conduction_states_at_300_K_per_cm3": 5.5e+18, "conduction_bottom_at": "Γ", "distance_to_the_next_conduction_band_eV": 0.67, "hole_mass_mₑ": 1.4, "hole_masses_by_direction_mₑ": {"along b": 0.49, "along a": 11, "along c": "over 50"}, "hole_density_of_states_mass_mₑ": 4.6, "effective_density_of_valence_states_at_300_K_per_cm3": 2.4e+20, "valence_top_at": "zone-boundary point k = (0.5, 0, 0.5)", "distance_to_the_next_valence_band_eV": 0.0}, "ground_state": {"method": "r²SCAN+rVV10", "program": "dft", "energy_above_hull_meV_per_atom": 52, "magnetic_order": "none"}, "notes_on_the_results": {"notes": ["Holes, whose edge lies at the zone-boundary point k = (0.5, 0, 0.5): 0.49 mₑ along b, 11.3 along a and over 2400 along c, with a harmonic mean of 1.42. Their density-of-states mass, with all bands and valleys, is 4.56 mₑ. At the edge's own wavevector, the next band lies 0.35 eV lower. Among the states within 0.1 eV of the edge, that vertical distance falls to zero.", "With spin–orbit coupling the valence top is at Γ, so the holes' masses may differ from these."]}, "run_times": {"this_property": ["r²SCAN+rVV10 single point with band energies, 6 runs (10 atoms, 25 k-points): from 15 s (bands at 32 k-points) to 62 s (bands at 320 k-points) on 16 vCPUs (Intel Xeon), summing to 4.2 min.", "r²SCAN+rVV10 single point with band energies (10 atoms, 25 k-points, bands at 1 k-point): 33 s on 4 vCPUs (Intel Xeon).", "BoltzTraP2, band interpolation and Boltzmann transport (10 atoms, 4 bands, 499 irreducible k-points): 8 s on 4 vCPUs (AMD EPYC).", "Together these used 70 vCPU-minutes."]}}